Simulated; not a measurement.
{"formula": "Sr3W2O9", "space_group": "C2/c", "property": "surface energy and band edges", "of": {"face": "(1 0 -2)", "termination": "O, with O at 0.46 Å beneath it as cut"}, "method": {"name": "r²SCAN on a slab, with HSE06 for the band edges that are marked so", "program": "dft", "known_error": "In our tests on ten faces, ionisation energies were on average 0.4 eV off in HSE06 and 0.8 in r²SCAN, and up to 1.1 and 1.7 too low (MgO), and seven faces' affinities 0.3 and 0.4 eV off on average, and up to 0.9 and 1.2; the surface energy is untested."}, "notes": ["The band edges are the crystal's own, and leave out the face's states in the gap.", "The cut isn't flat, but goes round some atoms.", "The cut breaks 27.2 Sr–O (2.56 to 3.03 Å) and 3.4 W–O (2.18 Å) bonds per nm², for the two new faces together.", "The slab is bare and stoichiometric. A learned potential (PET-OMat) chose its cut and starting positions, from which r²SCAN relaxed it, with its middle held. A reconstruction may have been missed.", "The values leave out spin–orbit coupling.", "The remaining notes are on the crystal's structure and ground state.", "The measured crystal that matches it was made under high pressure, and may be only metastable at normal pressure.", "In a wide-gap oxide of Ti, V, Nb, Ta, Mo or W, the gap in r²SCAN is typically 0 to 15% below the measured edge of absorption, by our tests."], "caution": "Some of these results are doubtful; see the notes after them.", "structure": {"cell": {"a": 9.666, "b": 5.586, "c": 13.779, "beta": 103.15}, "sites": [["Sr", "4e", 0, 0.2403, 0.25], ["Sr", "8f", 0.1035, 0.2518, 0.5629], ["W", "8f", 0.1988, 0.2594, 0.844], ["O", "4e", 0, 0.7462, 0.25], ["O", "8f", 0.1163, 0.2059, 0.0906], ["O", "8f", 0.1203, 0.4832, 0.9125], ["O", "8f", 0.1579, 0.0071, 0.406], ["O", "8f", 0.2443, 0.4284, 0.2616]], "relaxed_in": "r²SCAN", "starting_structure": "a measured one from the Crystallography Open Database", "slab": {"atoms": 168, "thickness_A": 18.5, "surface_cell": {"a": 5.59, "b": 21.03, "gamma": 90.0}}}, "values": {"surface_energy_J_per_m2": 0.63, "ionisation_energy_eV": 7.01, "electron_affinity_eV": 3.69, "ionisation_energy_hse06_eV": 7.8, "electron_affinity_hse06_eV": 3.48, "gap_at_face_eV": 3.15, "filled_surface_states_above_valence_top_eV": 0.17, "tensile_surface_stress_averaged_over_directions_N_per_m": 0.3, "outer_atoms_move_out_from_slab_middle_A": {"O": -0.05}}, "ground_state": {"method": "r²SCAN", "program": "dft", "energy_above_hull_meV_per_atom": 17, "magnetic_order": "none"}, "notes_on_the_results": {"notes": ["Relaxing moves O atoms by up to 1.4 Å, so the values are of a face that has rearranged, and may no longer end as it was cut.", "The surface energy isn't converged with thickness: a thinner slab gives 0.7 J/m².", "Another cut of this face gives 0.59 J/m²."]}, "run_times": {"this_property": ["The learned potential PET-OMat, first guess at the structure, which DFT may not use (28 atoms): 8 s on 4 vCPUs (AMD EPYC).", "The learned potential PET-OMat, screening and relaxations of candidate slabs, 4 runs (at most 128 atoms): from 59 s (1 face) to 13 min (16 faces) on 16 vCPUs (Intel Xeon), summing to 19 min.", "r²SCAN relaxation in a fixed cell, 10 runs (cell with vacuum): from 75 s (28 atoms, 9 k-points, 10 steps) to 48 min (140 atoms, 6 k-points, 22 steps) on 16 vCPUs (AMD EPYC), summing to 2.4 h.", "r²SCAN single point, 13 runs (cell with vacuum): from 9 s (28 atoms, 16 k-points) to 4.6 min (140 atoms, 8 k-points) on 16 vCPUs (AMD EPYC), summing to 26 min.", "r²SCAN single point, 4 runs (28 atoms): from 18 s (32 k-points) to 28 s (40 k-points) on 4 vCPUs (AMD EPYC), summing to 83 s.", "r²SCAN single point with band energies, 5 runs (cell with vacuum): from 58 s (56 atoms, 16 k-points, bands at 38 k-points) to 16 min (140 atoms, 8 k-points, bands at 22 k-points) on 16 vCPUs (AMD EPYC), summing to 54 min.", "r²SCAN single point with band energies, 2 runs (28 atoms, bands at 1 k-point): 12 s (15 k-points) and 18 s (30 k-points) on 4 vCPUs (AMD EPYC).", "HSE06 single point with band energies (28 atoms, 15 k-points, bands at 5 k-points): 3.3 min on 16 vCPUs (Intel Xeon).", "HSE06 single point (28 atoms, 9 k-points, cell with vacuum): 3.5 min on 16 vCPUs (AMD EPYC).", "HSE06 single point, 3 runs (3 k-points, cell with vacuum): from 13 min (84 atoms) to 2.5 h (112 atoms) on 32 vCPUs, summing to 3.4 h.", "Together these used 173 vCPU-hours.", "These runs were for 5 cuts of its faces together."]}}